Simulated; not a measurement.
{"formula": "LiAgOsBr6", "space_group": "P-31c", "property": "effective masses", "method": {"name": "r²SCAN+rVV10 without spin–orbit coupling or phonons, as the bare bands' conductivity masses, averaged over each edge's carriers at 300 K", "program": "The DFT code and BoltzTraP2 26.3.1"}, "notes": ["A carrier's mass is the harmonic mean over directions.", "The distance to the next band is the least at one k-point, among the states within 0.1 eV of the edge.", "The masses are averaged over magnetic domains.", "The moments are held in their order, which a real crystal may have lost at 300 K. Another order, even of nearly the same energy, can halve or double a heavy mass.", "Coordinates of k are in the reciprocal axes of the conventional cell.", "The remaining notes are on the crystal's structure and ground state.", "The ground state's two gaps alone don't show whether spin–orbit coupling has inverted the bands.", "Without a U, the gap in r²SCAN+rVV10 of a compound with moments on an open d shell can be several times too narrow.", "The magnetic orders were compared without spin–orbit coupling, which is strong on Os, and can change which is lowest.", "r²SCAN+rVV10 can choose the wrong magnetic order, or give one to a crystal that really has none."], "caution": "Some of these results are doubtful; see the notes after them.", "structure": {"cell": {"a": 6.593, "c": 12.081}, "sites": [["Li", "2c", "1/3", "2/3", 0.25], ["Ag", "2b", 0, 0, 0], ["Os", "2d", "2/3", "1/3", 0.25], ["Br", "12i", 0.0185, 0.3648, 0.6307]], "relaxed_in": "r²SCAN+rVV10", "starting_structure": "a calculated one from the Alexandria database"}, "values": {"electron_mass_mₑ": 5.0, "electron_masses_by_direction_mₑ": {"in the ab plane": 3.6, "along c": 26}, "electron_density_of_states_mass_mₑ": 5.3, "effective_density_of_conduction_states_at_300_K_per_cm3": 3.1e+20, "conduction_bottom_at": "near k = (0.22, 0.22, 0.26)", "distance_to_the_next_conduction_band_of_its_spin_eV": 0.02, "hole_mass_mₑ": 3.5, "hole_masses_by_direction_mₑ": {"in the ab plane": 2.9, "along c": 6.0}, "hole_density_of_states_mass_mₑ": 3.4, "effective_density_of_valence_states_at_300_K_per_cm3": 1.6e+20, "valence_top_at": "Γ", "distance_to_the_next_valence_band_of_its_spin_eV": 0.34}, "ground_state": {"method": "r²SCAN+rVV10", "program": "dft", "energy_above_hull_meV_per_atom": 22, "magnetic_order": "antiferromagnetic"}, "notes_on_the_results": {"notes": ["Spin–orbit coupling, which is left out, takes much of r²SCAN+rVV10's gap, so the real masses may be far from these, and even several times lighter.", "HSE06 puts the conduction bottom at M, so the electrons' masses may differ from these.", "The gap of these bands, 0.17 eV, is well under HSE06's, 1.14, so their edges may be other states than the real ones, or have other shapes.", "The remaining notes are on the crystal's structure and ground state.", "A distortion to a lower symmetry shifts atoms by up to 0.02 Å, which is averaged out in the structure that is given."], "on_the_method": {"known_error": "We have no test on magnets or on bands as narrow as its electrons' and holes', whose masses depend strongly on the functional, and whose real carriers often hop as small polarons."}}, "run_times": {"this_property": ["r²SCAN+rVV10 single point with band energies, 6 runs (18 atoms, 108 k-points, spin-polarised): from 48 s (bands at 1 k-point) to 3.2 min (bands at 320 k-points) on 16 vCPUs, summing to 9.9 min.", "BoltzTraP2, band interpolation and Boltzmann transport (18 atoms, 8 bands, 528 irreducible k-points): 4 s on 4 vCPUs (AMD EPYC).", "Together these used 2.6 vCPU-hours."]}}